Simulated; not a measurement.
{"film": "amorphous Ga–Zn oxide (Ga:Zn = 5:1)", "defect": "an oxygen vacancy", "method": "Plane-wave PAW DFT in VASP 6.6.1, with the potentials In_d, Ga_d_GW, Zn, O and H, at 450 eV, in a periodic amorphous cell of about 72 metal atoms, made self-consistent at the one k-point (¼, ¼, ¼). Each run begins with a rough one in PBEsol, which in a charged cell gives a BRMIX warning, as it starts from neutral atoms. Every run is a single point at a structure that r²SCAN relaxed in our DFT code, in a cell that a learned potential had quenched. A defect's structure is a minimum from a search about one site. It needn't be the lowest there, nor its charge the stable one. The cell has one defect for about 100 O, and a uniform background cancels any charge. Its O are matched to the perfect film's by the least movement, which also names any vacant site, and a distance from the defect is from the nearest of that site and its H. The O K edge is the absorption of X-rays by one O's 1s electron, in the dipole approximation, as the mean of three polarisations. The cell is made self-consistent, without spin, with a whole 1s electron or half of one taken from that O and from the cell, in the meta-GGA r²SCAN or LAK. With that density held, the empty levels are found at four special k-points. A line's energy is its level, plus the cost in total energy of the whole hole in the same functional, plus one constant for each method, which puts crystalline ZnO's highest peak at 537.6 eV, the median of seven published spectra, which span 1.1 eV. Lines are Gaussians, 1 eV wide at half height, and there are no vibrations or excitations of a second electron. Everything is for 528 to 548 eV. The edge is where the cross-section first reaches 0.25 Mb, the mean energy is weighted by it, and a peak is a maximum that stands out by 3% of the highest. An initial-state shift is the depth of r²SCAN's 1s level with no hole, less the mean in the perfect cell. For that, the levels of the half of the atoms that lie furthest from the defect are aligned with the perfect cell's. The O is the hydroxyl's, or at a vacancy the one within 4 Å whose level the vacancy changes most, up or down. It's compared with the O at the same site of the perfect film. A film's spectrum would be the mean over all its O. In, Ga and Zn count as bonded to O within 2.65, 2.35 and 2.5 Å, and to H within 2.45, 2.2 and 2.25, and H to O within 1.3.", "film's_making": "The film is modelled by 8 cubic, periodic and stoichiometric cells of 174 atoms, with no surface and no hydrogen of their own. A learned potential cooled each from a melt, at 10 K/ps from 1,900 to 700 K, at no pressure. r²SCAN relaxed the cells to zero pressure, though a cube keeps a shear stress of about 1 GPa, and aged them: it put a vacancy (neutral, and +2) or a proton at each O, or a hydride beside each metal atom, relaxed, undid that and relaxed again, and kept any form that was over 0.04 eV lower with no O–O or metal–metal bond. A wider search can still find lower ones. A sputtered or ALD film isn't made so, and its structure may differ.", "known_errors": "At three sites in r²SCAN with a whole hole, a 3×3×3 mesh in place of the four k-points changed the cross-section by 1% on average, and moved the edge and peaks by at most 0.1 eV, though a faint peak can come or go. No larger cell was tried, and no second code has repeated a spectrum.", "lab_check": "Six measured peaks of crystalline β-Ga₂O₃, In₂O₃ and Mg(OH)₂ were compared with our nearest ones. On the scale that we had fixed beforehand, from the highest peaks of ZnO and MgO, r²SCAN's with a whole hole were 1.0 eV off on average, or 30% of the peaks' spacing, which misses our bar of 15%. That matched different peaks of MgO, so after seeing the spectra we set the scale here on ZnO alone. On it the miss is 0.5 eV (15%) with a whole hole in either functional, which is no fresh test. Half a hole does as well on the oxides, but gives no separate first peak in the hydroxide. The heights weren't checked, and we found no measured spectrum of a film like these or of a defect.", "series": "O K edges: oxygen vacancies in amorphous Ga–Zn oxide (Ga:Zn = 5:1)", "cell": {"name": "cell 1, site 154", "atoms_with_no_defect": "Ga60 Zn12 O102", "side_Å": 12.77, "film's_density_g/cm³": 5.2}, "charge": "0", "metals_about_the_vacant_site_in_the_perfect_film": "Ga3", "atoms_within_4_Å_of_the_defect_or_described_below,_by_their_numbers_in_this_cell,_xyz_in_Å": "the vacant site: 0.00 0.00 0.00; Ga 53: 0.54 -1.17 -0.75; Ga 50: -0.18 -0.52 1.60; O 105: -1.21 -1.22 -1.76; O 137: -2.70 0.29 0.18; O 130: 2.10 -0.85 -1.73; O 74: 0.28 0.97 2.70; Ga 31: -2.52 -1.42 -0.51; Ga 19: -2.22 1.92 -0.55; O 125: -1.80 -2.35 0.90; O 117: -1.33 2.68 0.84; O 169: 0.59 -3.08 -0.23; O 123: 0.58 -2.03 2.46; O 72: -1.88 -0.52 2.75; Zn 70: 0.19 2.83 1.99; O 96: -1.53 2.12 -2.33; O 75: 2.78 0.22 2.51; O 163: 3.09 -2.15 0.60; Ga 1: 1.73 -3.10 1.47; O 109: 1.16 1.95 -3.12; O 152: 2.97 2.46 0.00", "about_this_form": ["The perfect film here is a lower form of the cell, to which the search for this defect led."], "O": "atom 123", "is": "the most changed O within 4 Å", "neighbours_(and_how_many_O_each_metal_has)": "Ga at 1.85 Å (5 O), Ga at 1.90 Å (3 O), Zn at 1.97 Å (5 O)", "from_the_defect_Å": 3.24, "in_the_perfect_film": "Ga at 1.85 Å (4 O), Ga at 1.86 Å (5 O), Zn at 2.01 Å (5 O)", "moved_from_there_Å": 0.1, "initial-state_shift_in_r²SCAN_eV": -0.5, "of_which_the_change_from_the_perfect_film_eV": -0.3, "absorption_in_the_perfect_film": {"cross-section_in_Mb_at_every_0.5_eV_from_528_eV": {"r²SCAN, whole hole": "0.00 0.00 0.00 0.00 0.00 0.00 0.00 0.01 0.06 0.19 0.42 0.72 1.04 1.20 1.00 0.76 0.76 0.80 0.78 0.71 0.78 1.00 1.07 0.92 0.73 0.61 0.50 0.40 0.36 0.37 0.40 0.40 0.36 0.31 0.28 0.28 0.28 0.29 0.31 0.33 0.35", "r²SCAN, half a hole": "0.00 0.00 0.00 0.00 0.00 0.00 0.01 0.04 0.10 0.20 0.32 0.50 0.78 1.02 0.95 0.83 0.84 0.88 0.92 0.89 0.97 1.17 1.26 1.12 0.97 0.86 0.71 0.57 0.52 0.56 0.57 0.51 0.43 0.37 0.35 0.33 0.34 0.35 0.36 0.38 0.39", "LAK, whole hole": "0.00 0.00 0.00 0.00 0.00 0.00 0.00 0.02 0.07 0.20 0.42 0.72 1.03 1.17 0.97 0.75 0.74 0.75 0.73 0.68 0.75 0.96 1.04 0.92 0.73 0.60 0.49 0.39 0.34 0.35 0.38 0.38 0.36 0.31 0.27 0.28 0.28 0.29 0.30 0.32 0.34"}, "peaks_in_eV_(and_Mb)": {"r²SCAN, whole hole": "534.5 (1.20), 536.6 (0.80), 538.9 (1.08), 543.2 (0.41)", "r²SCAN, half a hole": "534.6 (1.03), 538.9 (1.26), 542.8 (0.58)", "LAK, whole hole": "534.4 (1.17), 538.9 (1.04), 543.3 (0.38)"}, "edge_eV": {"r²SCAN, whole hole": 532.64, "r²SCAN, half a hole": 532.72, "LAK, whole hole": 532.62}, "mean_energy_eV": {"r²SCAN, whole hole": 538.69, "r²SCAN, half a hole": 539.16, "LAK, whole hole": 538.68}}, "absorption_with_the_defect": {"cross-section_in_Mb_at_every_0.5_eV_from_528_eV": {"r²SCAN, whole hole": "0.00 0.00 0.00 0.00 0.00 0.00 0.02 0.06 0.15 0.33 0.55 0.68 0.81 0.91 0.89 0.76 0.64 0.71 0.82 0.84 0.94 1.11 1.14 0.90 0.68 0.57 0.45 0.38 0.37 0.38 0.39 0.39 0.35 0.31 0.31 0.34 0.36 0.39 0.39 0.36 0.32", "r²SCAN, half a hole": "0.00 0.00 0.00 0.00 0.00 0.02 0.05 0.09 0.18 0.32 0.45 0.58 0.75 0.83 0.83 0.74 0.67 0.73 0.86 0.97 1.09 1.29 1.36 1.16 0.98 0.79 0.61 0.53 0.54 0.54 0.53 0.47 0.40 0.39 0.41 0.41 0.44 0.47 0.44 0.38 0.36", "LAK, whole hole": "0.00 0.00 0.00 0.00 0.00 0.00 0.02 0.07 0.16 0.34 0.55 0.66 0.81 0.90 0.82 0.66 0.61 0.73 0.83 0.82 0.93 1.08 1.07 0.85 0.66 0.56 0.44 0.37 0.36 0.36 0.38 0.39 0.34 0.30 0.31 0.34 0.35 0.37 0.38 0.34 0.31"}, "peaks_in_eV_(and_Mb)": {"r²SCAN, whole hole": "534.7 (0.91), 538.8 (1.16), 546.8 (0.40)", "r²SCAN, half a hole": "534.7 (0.85), 538.8 (1.38), 546.5 (0.47)", "LAK, whole hole": "534.5 (0.90), 538.7 (1.11), 546.8 (0.38)"}, "edge_eV": {"r²SCAN, whole hole": 532.31, "r²SCAN, half a hole": 532.26, "LAK, whole hole": 532.28}, "mean_energy_eV": {"r²SCAN, whole hole": 538.84, "r²SCAN, half a hole": 539.22, "LAK, whole hole": 538.82}}, "change_from_the_perfect_film_eV": {"edge": {"r²SCAN, whole hole": -0.33, "r²SCAN, half a hole": -0.46, "LAK, whole hole": -0.34}, "mean energy": {"r²SCAN, whole hole": 0.15, "r²SCAN, half a hole": 0.05, "LAK, whole hole": 0.14}}, "run_times": ["r²SCAN ground state, with core levels and field gradients, in VASP, 2 runs (173 to 174 atoms): 597 to 660 s each on 16 vCPUs (AMD EPYC).", "r²SCAN single point with a core hole, and its absorption at that density, in VASP, 2 runs (173 to 174 atoms): 1,330 to 2,309 s each on 16 vCPUs (AMD EPYC).", "r²SCAN single point with half a core hole, and its absorption at that density, in VASP, 2 runs (173 to 174 atoms): 1,384 to 1,927 s each on 16 vCPUs (AMD EPYC, Intel Xeon).", "LAK single point with a core hole, and its absorption at that density, in VASP, 2 runs (173 to 174 atoms): 2,165 to 2,445 s each on 16 vCPUs (AMD EPYC).", "LAK ground state, with core levels and field gradients, in VASP, 2 runs (173 to 174 atoms): 648 to 651 s each on 16 vCPUs (Intel Xeon)."]}